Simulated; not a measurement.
{"formula": "K2ZnP4O12", "space_group": "Cc", "property": "Raman spectrum", "method": {"name": "harmonic modes at Γ, from force constants, Born charges and Raman tensors by perturbation theory in r²SCAN, with Placzek's formula for a powder's areas at 532 nm and 300 K, off resonance", "program": "The DFT code, with our own scripts for the modes, their symmetries and their areas", "known_error": "In our tests on 40 insulators, half of 110 measured Raman lines were met within 1.4%, and nine in ten within 7%; the line of largest area was the one that is measured strongest in 8 of 10 crystals (whose spectra we took from memory), and no efficiency was set against a measured one."}, "notes": ["Strongest means of largest area. Widths aren't calculated, and a narrow line may stand taller.", "Only a few kinds of bond are examined in naming a mode's motion, so it may also stretch others.", "Stability away from Γ wasn't calculated.", "The remaining notes are on the crystal's structure and ground state.", "The gap in r²SCAN is typically 20 to 30% too narrow, by our tests."], "caution": "Some of these results are doubtful; see the notes after them.", "structure": {"cell": {"a": 11.106, "b": 12.519, "c": 7.651, "beta": 102.7}, "sites": [["K", "4a", 0, 0.1261, 0], ["K", "4a", 0.2001, 0.3655, 0.8337], ["Zn", "4a", 0.367, 0.1553, 0.1684], ["P", "4a", 0.0316, 0.1599, 0.494], ["P", "4a", 0.1867, 0.3114, 0.3394], ["P", "4a", 0.2587, 0.0736, 0.7567], ["P", "4a", 0.4795, 0.0765, 0.6011], ["O", "4a", 0.0019, 0.2368, 0.6282], ["O", "4a", 0.0834, 0.2216, 0.3407], ["O", "4a", 0.1016, 0.4115, 0.2581], ["O", "4a", 0.1482, 0.0897, 0.5868], ["O", "4a", 0.2382, 0.142, 0.9075], ["O", "4a", 0.2559, 0.3407, 0.5203], ["O", "4a", 0.2567, 0.2787, 0.2014], ["O", "4a", 0.27, 0.0444, 0.2788], ["O", "4a", 0.3737, 0.1234, 0.6909], ["O", "4a", 0.4379, 0.4161, 0.8983], ["O", "4a", 0.4673, 0.0411, 0.0743], ["O", "4a", 0.4893, 0.1489, 0.4497]], "relaxed_in": "r²SCAN", "starting_structure": "a calculated one from the Materials Project"}, "values": {"lines_allowed_by_symmetry": 111, "strongest_line_cm-1": 1157, "strongest_line_percent_of_area": 24, "strongest_line_efficiency_1e-9_per_cm_per_sr": 38, "total_efficiency_1e-9_per_cm_per_sr": 160, "lines": [{"frequency_cm-1": 51, "symmetry": "A″", "area_percent_of_strongest": 4, "kinetic_energy_and_motion": "O 50%, K 36%"}, {"frequency_cm-1": 61, "symmetry": "A′", "area_percent_of_strongest": 1, "kinetic_energy_and_motion": "K 44%, O 38%, P 16%"}, {"frequency_cm-1": 63, "symmetry": "A″", "area_percent_of_strongest": "<1", "kinetic_energy_and_motion": "O 51%, K 28%, P 21%"}, {"frequency_cm-1": 72, "symmetry": "A′", "area_percent_of_strongest": 5, "kinetic_energy_and_motion": "O 73%"}, {"frequency_cm-1": 75, "symmetry": "A″", "area_percent_of_strongest": "<1", "kinetic_energy_and_motion": "K 53%, O 34%"}, {"frequency_cm-1": 78, "symmetry": "A′", "area_percent_of_strongest": "<1", "kinetic_energy_and_motion": "K 49%, O 41%"}, {"frequency_cm-1": 82, "symmetry": "A″", "area_percent_of_strongest": "<1", "kinetic_energy_and_motion": "Zn 52%, K 26%, O 19%"}, {"frequency_cm-1": 88, "symmetry": "A′", "area_percent_of_strongest": "<1", "kinetic_energy_and_motion": "K 80%"}, {"frequency_cm-1": 92, "symmetry": "A″", "area_percent_of_strongest": "<1", "kinetic_energy_and_motion": "K 55%, O 27%"}, {"frequency_cm-1": 98, "symmetry": "A′", "area_percent_of_strongest": 4, "kinetic_energy_and_motion": "K 44%, O 30%, Zn 17%"}, {"frequency_cm-1": 100, "symmetry": "A′", "area_percent_of_strongest": 3, "kinetic_energy_and_motion": "O 46%, Zn 25%, K 19%"}, {"frequency_cm-1": 103, "symmetry": "A″", "area_percent_of_strongest": 1, "kinetic_energy_and_motion": "O 44%, K 32%"}, {"frequency_cm-1": 104, "symmetry": "A′", "area_percent_of_strongest": 2, "kinetic_energy_and_motion": "O 46%, Zn 18%, K 18%"}, {"frequency_cm-1": 106, "symmetry": "A″", "area_percent_of_strongest": "<1", "kinetic_energy_and_motion": "K 53%, O 27%"}, {"frequency_cm-1": 114, "symmetry": "A″", "area_percent_of_strongest": "<1", "kinetic_energy_and_motion": "O 37%, Zn 23%, K 20%"}, {"frequency_cm-1": 117, "symmetry": "A″", "area_percent_of_strongest": "<1", "kinetic_energy_and_motion": "K 54%, O 31%"}, {"frequency_cm-1": 118, "symmetry": "A′", "area_percent_of_strongest": 1, "kinetic_energy_and_motion": "O 49%, K 20%, P 17%"}, {"frequency_cm-1": 122, "symmetry": "A′", "area_percent_of_strongest": "<1", "kinetic_energy_and_motion": "K 64%, Zn 18%"}, {"frequency_cm-1": 124, "symmetry": "A″", "area_percent_of_strongest": "<1", "kinetic_energy_and_motion": "K 41%, O 37%"}, {"frequency_cm-1": 134, "symmetry": "A′", "area_percent_of_strongest": 4, "kinetic_energy_and_motion": "K 57%, O 23%"}, {"frequency_cm-1": 135, "symmetry": "A″", "area_percent_of_strongest": 3, "kinetic_energy_and_motion": "O 54%, P 21%, Zn 18%"}, {"frequency_cm-1": 141, "symmetry": "A′", "area_percent_of_strongest": "<1", "kinetic_energy_and_motion": "O 39%, K 27%, Zn 22%"}, {"frequency_cm-1": 144, "symmetry": "A″", "area_percent_of_strongest": "<1", "kinetic_energy_and_motion": "K 55%, O 34%"}, {"frequency_cm-1": 152, "symmetry": "A″", "area_percent_of_strongest": "<1", "kinetic_energy_and_motion": "O 60%, P 20%, K 16%"}, {"frequency_cm-1": 152, "symmetry": "A′", "area_percent_of_strongest": "<1", "kinetic_energy_and_motion": "K 51%, O 34%"}, {"frequency_cm-1": 163, "symmetry": "A′", "area_percent_of_strongest": 3, "kinetic_energy_and_motion": "O 61%, P 19%"}, {"frequency_cm-1": 166, "symmetry": "A″", "area_percent_of_strongest": "<1", "kinetic_energy_and_motion": "O 47%, Zn 26%"}, {"frequency_cm-1": 168, "symmetry": "A′", "area_percent_of_strongest": "<1", "kinetic_energy_and_motion": "O 51%, Zn 37%"}, {"frequency_cm-1": 172, "symmetry": "A″", "area_percent_of_strongest": "<1", "kinetic_energy_and_motion": "O 44%, K 35%"}, {"frequency_cm-1": 179, "symmetry": "A″", "area_percent_of_strongest": "<1", "kinetic_energy_and_motion": "O 73%"}, {"frequency_cm-1": 182, "symmetry": "A″", "area_percent_of_strongest": "<1", "kinetic_energy_and_motion": "O 51%, K 36%"}, {"frequency_cm-1": 184, "symmetry": "A′", "area_percent_of_strongest": 1, "kinetic_energy_and_motion": "O 42%, K 41%"}, {"frequency_cm-1": 189, "symmetry": "A′", "area_percent_of_strongest": 3, "kinetic_energy_and_motion": "O 72%"}, {"frequency_cm-1": 195, "symmetry": "A″", "area_percent_of_strongest": "<1", "kinetic_energy_and_motion": "O 82%"}, {"frequency_cm-1": 205, "symmetry": "A′", "area_percent_of_strongest": "<1", "kinetic_energy_and_motion": "O 80%"}, {"frequency_cm-1": 208, "symmetry": "A″", "area_percent_of_strongest": 3, "kinetic_energy_and_motion": "O 80%"}, {"frequency_cm-1": 226, "symmetry": "A′", "area_percent_of_strongest": "<1", "kinetic_energy_and_motion": "O 53%, Zn 31%"}, {"frequency_cm-1": 243, "symmetry": "A″", "area_percent_of_strongest": 1, "kinetic_energy_and_motion": "O 62%, Zn 22%"}, {"frequency_cm-1": 252, "symmetry": "A′", "area_percent_of_strongest": 3, "kinetic_energy_and_motion": "O 57%, Zn 27%"}, {"frequency_cm-1": 255, "symmetry": "A″", "area_percent_of_strongest": 3, "kinetic_energy_and_motion": "O 65%, Zn 24%"}, {"frequency_cm-1": 260, "symmetry": "A′", "area_percent_of_strongest": 21, "kinetic_energy_and_motion": "O 96%"}, {"frequency_cm-1": 281, "symmetry": "A″", "area_percent_of_strongest": 1, "kinetic_energy_and_motion": "O 77%, P 17%"}, {"frequency_cm-1": 289, "symmetry": "A″", "area_percent_of_strongest": 3, "kinetic_energy_and_motion": "O 88%"}, {"frequency_cm-1": 289, "symmetry": "A′", "area_percent_of_strongest": 8, "kinetic_energy_and_motion": "O 92%"}, {"frequency_cm-1": 289, "symmetry": "A′", "area_percent_of_strongest": 4, "kinetic_energy_and_motion": "O 92%"}, {"frequency_cm-1": 308, "symmetry": "A″", "area_percent_of_strongest": 5, "kinetic_energy_and_motion": "O 87%"}, {"frequency_cm-1": 310, "symmetry": "A″", "area_percent_of_strongest": 5, "kinetic_energy_and_motion": "O 92%"}, {"frequency_cm-1": 315, "symmetry": "A′", "area_percent_of_strongest": 10, "kinetic_energy_and_motion": "O 91%"}, {"frequency_cm-1": 321, "symmetry": "A′", "area_percent_of_strongest": 4, "kinetic_energy_and_motion": "O 87%"}, {"frequency_cm-1": 335, "symmetry": "A′", "area_percent_of_strongest": 1, "kinetic_energy_and_motion": "O 90%"}, {"frequency_cm-1": 339, "symmetry": "A″", "area_percent_of_strongest": 1, "kinetic_energy_and_motion": "O 86%"}, {"frequency_cm-1": 344, "symmetry": "A′", "area_percent_of_strongest": 3, "kinetic_energy_and_motion": "O 85%"}, {"frequency_cm-1": 348, "symmetry": "A″", "area_percent_of_strongest": "<1", "kinetic_energy_and_motion": "O 86%"}, {"frequency_cm-1": 359, "symmetry": "A′", "area_percent_of_strongest": 10, "kinetic_energy_and_motion": "O 87%"}, {"frequency_cm-1": 368, "symmetry": "A″", "area_percent_of_strongest": 2, "kinetic_energy_and_motion": "O 80%, P 19%"}, {"frequency_cm-1": 392, "symmetry": "A′", "area_percent_of_strongest": 12, "kinetic_energy_and_motion": "O 83%, P 16%"}, {"frequency_cm-1": 394, "symmetry": "A″", "area_percent_of_strongest": 3, "kinetic_energy_and_motion": "O 92%"}, {"frequency_cm-1": 404, "symmetry": "A′", "area_percent_of_strongest": 3, "kinetic_energy_and_motion": "O 79%, P 20%"}, {"frequency_cm-1": 406, "symmetry": "A″", "area_percent_of_strongest": "<1", "kinetic_energy_and_motion": "O 78%, P 22%"}, {"frequency_cm-1": 413, "symmetry": "A″", "area_percent_of_strongest": 2, "kinetic_energy_and_motion": "O 74%, P 25%"}, {"frequency_cm-1": 420, "symmetry": "A′", "area_percent_of_strongest": 12, "kinetic_energy_and_motion": "O 80%, P 20%"}, {"frequency_cm-1": 435, "symmetry": "A″", "area_percent_of_strongest": "<1", "kinetic_energy_and_motion": "O 86%"}, {"frequency_cm-1": 439, "symmetry": "A′", "area_percent_of_strongest": 6, "kinetic_energy_and_motion": "O 85%"}, {"frequency_cm-1": 464, "symmetry": "A′", "area_percent_of_strongest": "<1", "kinetic_energy_and_motion": "O 56%, P 44%"}, {"frequency_cm-1": 478, "symmetry": "A″", "area_percent_of_strongest": "<1", "kinetic_energy_and_motion": "O 59%, P 41%"}, {"frequency_cm-1": 494, "symmetry": "A″", "area_percent_of_strongest": "<1", "kinetic_energy_and_motion": "O 66%, P 34%"}, {"frequency_cm-1": 494, "symmetry": "A′", "area_percent_of_strongest": "<1", "kinetic_energy_and_motion": "O 70%, P 29%"}, {"frequency_cm-1": 497, "symmetry": "A′", "area_percent_of_strongest": 3, "kinetic_energy_and_motion": "O 65%, P 34%"}, {"frequency_cm-1": 509, "symmetry": "A″", "area_percent_of_strongest": "<1", "kinetic_energy_and_motion": "O 79%, P 20%"}, {"frequency_cm-1": 517, "symmetry": "A″", "area_percent_of_strongest": "<1", "kinetic_energy_and_motion": "O 75%, P 24%"}, {"frequency_cm-1": 519, "symmetry": "A′", "area_percent_of_strongest": "<1", "kinetic_energy_and_motion": "O 83%, P 17%"}, {"frequency_cm-1": 525, "symmetry": "A′", "area_percent_of_strongest": 2, "kinetic_energy_and_motion": "O 76%, P 23%"}, {"frequency_cm-1": 533, "symmetry": "A″", "area_percent_of_strongest": 2, "kinetic_energy_and_motion": "O 69%, P 29%"}, {"frequency_cm-1": 540, "symmetry": "A′", "area_percent_of_strongest": 2, "kinetic_energy_and_motion": "O 73%, P 27%"}, {"frequency_cm-1": 564, "symmetry": "A″", "area_percent_of_strongest": 1, "kinetic_energy_and_motion": "O 80%, P 19%"}, {"frequency_cm-1": 568, "symmetry": "A″", "area_percent_of_strongest": "<1", "kinetic_energy_and_motion": "O 78%, P 22%"}, {"frequency_cm-1": 581, "symmetry": "A′", "area_percent_of_strongest": "<1", "kinetic_energy_and_motion": "O 74%, P 25%"}, {"frequency_cm-1": 595, "symmetry": "A′", "area_percent_of_strongest": "<1", "kinetic_energy_and_motion": "O 78%, P 21%"}, {"frequency_cm-1": 596, "symmetry": "A″", "area_percent_of_strongest": "<1", "kinetic_energy_and_motion": "O 76%, P 24%"}, {"frequency_cm-1": 652, "symmetry": "A′", "area_percent_of_strongest": 85, "kinetic_energy_and_motion": "O 54%, P 46%"}, {"frequency_cm-1": 665, "symmetry": "A″", "area_percent_of_strongest": 2, "kinetic_energy_and_motion": "O 54%, P 45%"}, {"frequency_cm-1": 684, "symmetry": "A″", "area_percent_of_strongest": "<1", "kinetic_energy_and_motion": "O 54%, P 46%"}, {"frequency_cm-1": 706, "symmetry": "A′", "area_percent_of_strongest": 2, "kinetic_energy_and_motion": "P 56%, O 44%"}, {"frequency_cm-1": 713, "symmetry": "A′", "area_percent_of_strongest": 1, "kinetic_energy_and_motion": "P 53%, O 47%"}, {"frequency_cm-1": 746, "symmetry": "A″", "area_percent_of_strongest": "<1", "kinetic_energy_and_motion": "P 69%, O 31%"}, {"frequency_cm-1": 767, "symmetry": "A″", "area_percent_of_strongest": "<1", "kinetic_energy_and_motion": "P 62%, O 38%; stretches P–O"}, {"frequency_cm-1": 791, "symmetry": "A′", "area_percent_of_strongest": 2, "kinetic_energy_and_motion": "P 71%, O 29%; stretches P–O"}, {"frequency_cm-1": 895, "symmetry": "A′", "area_percent_of_strongest": "<1", "kinetic_energy_and_motion": "O 88%; stretches P–O"}, {"frequency_cm-1": 921, "symmetry": "A″", "area_percent_of_strongest": "<1", "kinetic_energy_and_motion": "O 85%; stretches P–O"}, {"frequency_cm-1": 953, "symmetry": "A″", "area_percent_of_strongest": 1, "kinetic_energy_and_motion": "O 84%, P 16%; stretches P–O"}, {"frequency_cm-1": 994, "symmetry": "A′", "area_percent_of_strongest": "<1", "kinetic_energy_and_motion": "O 79%, P 21%; stretches P–O"}, {"frequency_cm-1": 1012, "symmetry": "A′", "area_percent_of_strongest": "<1", "kinetic_energy_and_motion": "O 79%, P 21%; stretches P–O"}, {"frequency_cm-1": 1033, "symmetry": "A″", "area_percent_of_strongest": "<1", "kinetic_energy_and_motion": "O 85%; stretches P–O"}, {"frequency_cm-1": 1065, "symmetry": "A′", "area_percent_of_strongest": "<1", "kinetic_energy_and_motion": "O 77%, P 23%; stretches P–O"}, {"frequency_cm-1": 1068, "symmetry": "A′", "area_percent_of_strongest": "<1", "kinetic_energy_and_motion": "O 89%; stretches P–O"}, {"frequency_cm-1": 1069, "symmetry": "A″", "area_percent_of_strongest": "<1", "kinetic_energy_and_motion": "O 72%, P 28%; stretches P–O"}, {"frequency_cm-1": 1079, "symmetry": "A″", "area_percent_of_strongest": "<1", "kinetic_energy_and_motion": "O 87%; stretches P–O"}, {"frequency_cm-1": 1090, "symmetry": "A″", "area_percent_of_strongest": "<1", "kinetic_energy_and_motion": "O 83%, P 17%; stretches P–O"}, {"frequency_cm-1": 1100, "symmetry": "A′", "area_percent_of_strongest": 1, "kinetic_energy_and_motion": "O 79%, P 21%; stretches P–O"}, {"frequency_cm-1": 1106, "symmetry": "A′", "area_percent_of_strongest": 2, "kinetic_energy_and_motion": "O 80%, P 19%; stretches P–O"}, {"frequency_cm-1": 1129, "symmetry": "A″", "area_percent_of_strongest": 3, "kinetic_energy_and_motion": "O 71%, P 29%; stretches P–O"}, {"frequency_cm-1": 1138, "symmetry": "A″", "area_percent_of_strongest": 4, "kinetic_energy_and_motion": "O 71%, P 29%; stretches P–O"}, {"frequency_cm-1": 1157, "symmetry": "A′", "area_percent_of_strongest": 100, "kinetic_energy_and_motion": "O 72%, P 28%; stretches P–O"}, {"frequency_cm-1": 1231, "symmetry": "A′", "area_percent_of_strongest": 2, "kinetic_energy_and_motion": "O 54%, P 46%; stretches P–O"}, {"frequency_cm-1": 1232, "symmetry": "A″", "area_percent_of_strongest": 2, "kinetic_energy_and_motion": "O 55%, P 45%; stretches P–O"}, {"frequency_cm-1": 1234, "symmetry": "A′", "area_percent_of_strongest": 3, "kinetic_energy_and_motion": "O 54%, P 46%; stretches P–O"}, {"frequency_cm-1": 1267, "symmetry": "A″", "area_percent_of_strongest": 2, "kinetic_energy_and_motion": "O 55%, P 45%; stretches P–O"}, {"frequency_cm-1": 1269, "symmetry": "A′", "area_percent_of_strongest": 1, "kinetic_energy_and_motion": "O 54%, P 46%; stretches P–O"}, {"frequency_cm-1": 1277, "symmetry": "A″", "area_percent_of_strongest": 1, "kinetic_energy_and_motion": "O 55%, P 45%; stretches P–O"}, {"frequency_cm-1": 1285, "symmetry": "A′", "area_percent_of_strongest": 5, "kinetic_energy_and_motion": "O 56%, P 44%; stretches P–O"}, {"frequency_cm-1": 1302, "symmetry": "A″", "area_percent_of_strongest": "<1", "kinetic_energy_and_motion": "O 56%, P 44%; stretches P–O"}], "optical_modes_by_where_symmetry_allows_them": {"Raman and infrared": "55A′ + 56A″"}, "mean_electronic_permittivity": 2.44}, "ground_state": {"method": "r²SCAN", "program": "dft", "energy_above_hull_meV_per_atom": 5, "magnetic_order": "none"}, "notes_on_the_results": {"notes": ["The line at 652 cm⁻¹ is 85% as strong as the strongest, so a small error could make them change places.", "In the vibration at 1157 cm⁻¹, with the largest move of an atom taken as 0.1 Å, the first-order changes of length include −0.04 to +0.14 Å for P–O (1.47 to 1.61 Å long, and changing most at 1.50), −0.08 to −0.04 Å for Zn–O (2.02 to 2.28 Å long, and changing most at 2.02) and −0.05 to +0.01 Å for K–O (2.62 to 3.12 Å long, and changing most at 2.62).", "For the three strongest lines, the sites with at least 15% of the kinetic energy are: O7 (16%) in the A′ line at 1157 cm⁻¹; none in the A′ line at 652 cm⁻¹; none in the A′ line at 260 cm⁻¹. An element's sites are numbered in the structure's order.", "Polar modes are given at their transverse frequencies, with only the Raman area that is scattered within about 15 cm⁻¹ of those. Their longitudinal and oblique waves scatter at other frequencies, up to 1324 cm⁻¹, and are left out of the lines, the total and the shares."]}, "run_times": {"this_property": ["r²SCAN DFPT Γ-point phonons, permittivity and Born charges with their ground state (38 atoms, 24 k-points, further k-points of its own for the field's response): 5.0 min on 16 vCPUs (Intel Xeon).", "r²SCAN DFPT Raman tensors and χ⁽²⁾ with their ground state (38 atoms, 2×2×2 k-mesh, 3×3×3 k-mesh for the density and further k-points of its own for the field's response): 2.9 min on 16 vCPUs (Intel Xeon).", "Together these used 2.1 vCPU-hours."]}}